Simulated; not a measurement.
{"formula": "BaTe", "space_group": "P6_3/mmc", "property": "point defect", "of": {"defect": "Y on Ba's site"}, "method": {"name": "HSE06 supercell at one k-point, with the atoms held where r²SCAN+rVV10 left them after a search in PBEsol, and corrected for its size", "program": "VASP 6.6.1, with our DFT code for the band gap and the permittivities, and pydefect 0.10.1 for the correction"}, "notes": ["Charges from +1 to −1 were calculated, in a supercell of 48 atoms whose images lie 9.6 Å apart. There, at one mean-value k-point, away from Γ, VASP relaxed eleven defect structures with PBEsol, and then, with r²SCAN+rVV10, the best at each charge that the defect held. A relaxation stops, often at its first step in the second functional, once it is predicted to gain under 4 meV more in the first or 8 meV in the second, and that gain is counted. One that runs out of steps may have up to 50 meV left. The size correction (after Kumagai and Oba) uses a static permittivity of 9.3 to 13.2 by axis.", "Only the nearest neighbours are listed, so longer bonds may be left out.", "The remaining notes are on the crystal's structure and ground state.", "The gap in r²SCAN+rVV10 is typically 20 to 30% too narrow, by our tests."], "structure": {"cell": {"a": 4.803, "c": 8.586}, "sites": [["Ba", "2c", "1/3", "2/3", 0.25], ["Te", "2a", 0, 0, 0]], "relaxed_in": "r²SCAN+rVV10", "starting_structure": "a calculated one from the Alexandria database"}, "values": {"host_band_gap_eV": 2.01, "stable_charges": [1, 0], "further_charges_may_be_stable": true, "transition_levels": [{"charges": "+1/0", "above_valence_band_eV": 1.88, "below_conduction_band_eV": 0.13}]}, "ground_state": {"method": "r²SCAN+rVV10", "program": "our DFT code", "energy_above_hull_meV_per_atom": 79, "magnetic_order": "none"}, "notes_on_the_results": {"notes": ["VASP then ran HSE06 on four of the defect's structures and on the perfect cell, with the atoms held. Those are the states that were stable in r²SCAN or might become so, and the hybrid hasn't tested any other charge. The valence-band top is the perfect cell's highest level, moved by r²SCAN's step from its k-point to the true top, and the gap of 2.0 eV is HSE06's by our DFT code. These values leave out spin–orbit coupling, which narrows the ground state's gap by 0.09 eV.", "As the Fermi level rises through the gap, the defect's charge goes from +1 to 0. (+1/0) lies 1.88 eV above the valence-band top and 0.13 eV below the conduction-band bottom. No negative state was found to be stable in the gap (but no starting structure put a second electron into the first one's distortion).", "Counting from the valence-band top, the study from r²SCAN+rVV10's energies, in the same gap, has (+1/0) at 1.78 eV. That study's energy at a charge of 0 isn't plain r²SCAN's, whose self-interaction tends to spread a carrier. The trapped electron's energy is taken from its orbital, as calculated in the same structure without that carrier. Not all of that study's levels are settled.", "At a charge of +1, it has 6 Te at 3.24 Å, where Ba had 6 Te at 3.51 Å. At a charge of 0, with one unpaired electron and 46% of the atoms' spin on one Y, it has 6 Te at 3.25 Å, where Ba had 6 Te at 3.51 Å.", "The remaining notes are on the crystal's structure and ground state.", "The crystal lies 79 meV per atom above another structure of this formula, a measured one (COD 9008602) in space group Fm-3m."], "on_the_method": {"known_error": "Twenty donors' levels were 0.13 eV from measured ones on average, but the eight deeper than 0.1 eV were 0.3 off and the worst 1.2."}}, "run_times": {"this_property": ["Our DFT code, r²SCAN single point, 2 runs (4 atoms): 4 s (75 k-points) and 5 s (320 k-points) on 4 vCPUs (AMD EPYC).", "Our DFT code, r²SCAN single point with band energies, 3 runs (4 atoms): from 5 s (75 k-points, bands at 19 k-points) to 7 s (144 k-points, bands at 4 k-points) on 4 vCPUs, summing to 19 s.", "Our DFT code, HSE06 single point with band energies (4 atoms, 75 k-points, bands at 1 k-point): 20 s on 16 vCPUs (Intel Xeon).", "Our DFT code, r²SCAN DFPT Γ-point phonons, permittivity and Born charges with their ground state (4 atoms, 144 k-points, 405-point k-mesh for the density and further k-points of its own for the field's response): 99 s on 4 vCPUs (Intel Xeon).", "pydefect, finite-size charge corrections, 19 runs: 2 to 5 s each on 4 vCPUs, summing to 54 s.", "Its runs, timed or not, include those on the perfect crystal, and the semilocal search for the defect's structures."]}}